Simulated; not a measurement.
{"formula": "Sr2CrO4Cl", "space_group": "Pbcm", "property": "orbital make-up of the electronic states", "method": {"name": "r²SCAN+U (U = 1 eV on Cr), with Löwdin's projections of the states", "program": "our DFT code", "known_error": "In our tests on eleven compounds of Cr to Ni, VASP's U, which acts on other orbitals than our DFT code's, gave the d states 1 to 9 points more of the valence edge, in one made the lowest empty state another band's, and moved the d states' centre up by up to 0.4 eV and the anion's p down by up to 0.6 in the five where those were compared, while another choice of orbitals often changes a share by 10 to 60% of itself."}, "notes": ["Our DFT code projects the states on free atoms' orbitals, made orthogonal by Löwdin's method, and our own script averages over energy, so counts and shares are approximate.", "A shell's centre is the mean energy of the middle 80% of its filled states, over all its element's atoms, and its marks are the means around their 10% and 90% points. Its count includes its share of the bonds, so a formally empty shell has one too.", "What a shell has below the lowest energy that is counted, as in the 2s bands of N, O and F, is left out, so its count can be short.", "Energies are from the valence-band top, and states are counted down to −12 eV. A shell may have gaps between its marks, so its centre is a mean and needn't be a level. Weight in a distant band can pull a mark far out, and the centre too.", "The U lowers the filled states of the shell that it acts on and raises the empty ones, so these figures depend on its size.", "The shares of the highest filled and the lowest empty state are means over any states that are degenerate with them. Those within 0.3 eV can differ, since a flatter band nearby can outweigh that state.", "The rest of the states lies in shells that aren't named, such as most elements' outer s, or in no orbital, as between the atoms. Most metals' empty p shells aren't projected on, so their neighbours' counts and shares take in part of that weight.", "The empty d shell of Sr is projected on for the shares, and not for the counts.", "The d shell of Sr is wide enough to take in part of the neighbours' states, so its weight in the filled states can be too high.", "The remaining notes are on the crystal's structure and ground state.", "r²SCAN+U can choose the wrong magnetic order, or give one to a crystal that really has none."], "caution": "The crystal's structure or ground state is in some doubt; see the notes after the results.", "values": {"filled_shells": {"Cr 3d": {"electrons_per_atom": 3.9, "centre_eV": -4.91, "lower_mark_eV": -5.7, "upper_mark_eV": -1.4}, "Cl 3p": {"electrons_per_atom": 5.8, "centre_eV": -3.04, "lower_mark_eV": -4.0, "upper_mark_eV": -2.4}, "O 2p": {"electrons_per_atom": 5.0, "centre_eV": -3.89, "lower_mark_eV": -5.4, "upper_mark_eV": -2.5}}, "shares_within_0.3_eV_of_the_valence_band_top_percent": {"Cr 3d": 47, "O 2p": 45, "Sr 4d": 3, "Cl 3p": 1, "the rest": 5}, "shares_within_0.3_eV_of_the_conduction_band_bottom_percent": {"Cr 3d": 57, "O 2p": 35, "Sr 4d": 3, "the rest": 5}, "shares_of_the_highest_filled_state_percent": {"O 2p": 48, "Cr 3d": 45, "Sr 4d": 2, "the rest": 5}, "shares_of_the_lowest_empty_state_percent": {"Cr 3d": 60, "O 2p": 29, "Sr 4d": 5, "the rest": 5}, "other_spins_edge_below_the_valence_band_top_eV": 2.06, "other_spins_edge_above_the_conduction_band_bottom_eV": 0.87, "top_and_bottom_have_opposite_spins": false}, "structure": {"cell": {"a": 6.515, "b": 7.472, "c": 11.429}, "sites": [["Sr", "4c", 0.1216, 0.25, 0], ["Sr", "4d", 0.3651, 0.534, 0.25], ["Cr", "4c", 0.6238, 0.25, 0], ["Cl", "4d", 0.023, 0.8283, 0.25], ["O", "8e", 0.2175, 0.5773, 0.0327], ["O", "8e", 0.4648, 0.2317, 0.6178]], "relaxed_in": "r²SCAN+U (U = 1 eV on Cr)", "starting_structure": "a calculated one from the Materials Project"}, "ground_state": {"method": "r²SCAN+U", "program": "our DFT code", "energy_above_hull_meV_per_atom": 0, "magnetic_order": "ferromagnetic", "kind_of_order_is_decided_in_this_method": false}, "notes_on_the_results": {"notes": ["The remaining notes are on the crystal's structure and ground state.", "The magnetic order is undecided, since the lowest states are too close to rank with confidence.", "The gap depends on the order: in r²SCAN+U and on the same k-points, another state, with opposed spins and no net moment, has a gap that is 0.07 eV wider.", "The electrons with a U may settle in several states, and this is the lowest that a search found in this cell.", "In our tests on oxides of tetravalent or pentavalent Cr, so narrow a gap in r²SCAN with a U was typically a quarter of HSE06's. So it may be several times too narrow, though the only one that we could set against measurement was too wide."]}, "run_times": {"this_property": ["Our DFT code, r²SCAN+U single point with density of states, 2 runs (32 atoms, 60 k-points, 360-point k-mesh for the density of states, spin-polarised): 2.3 to 3.1 min each on 16 vCPUs (AMD EPYC).", "Of these, the runs added for the analysis of the shells (methods run: r²SCAN+U) used 37 vCPU-minutes.", "Of these, the runs added for the analysis of the band edges (methods run: r²SCAN+U) used 50 vCPU-minutes.", "A calculation may also rest on runs that weren't added for it."]}}